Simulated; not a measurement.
{"formula": "Bi2O2Se", "space_group": "I4/mmm", "property": "refractive index and optical absorption", "method": {"name": "r²SCAN by independent particles, moved to HSE06's gap, without excitons, local fields, phonons or spin–orbit coupling", "program": "dft", "known_error": "In our tests on 54 crystals with direct gaps over 1.2 eV, it missed the refractive index measured below the gap by 3% on average, while Abbe numbers were about a quarter too high, and absorption near the edge was often only half the measured."}, "notes": ["If p, d or f levels of Bi form a band edge, spin–orbit coupling mixes them, which can shrink the spread between polarisations.", "The onsets share the error of HSE06's gap. In our tests on 56 compounds of Tl, Pb or Bi, HSE06 without spin–orbit coupling missed the measured gap by 0.5 eV on average, and was usually too wide.", "The remaining notes are on the crystal's structure and ground state.", "Without spin–orbit coupling, the gap in r²SCAN of a compound of Pb, Bi or Po can be far wider than the real one, as it is in PbTe and Bi₂Te₃.", "With spin–orbit coupling a gap in r²SCAN is usually too narrow, so it needn't be nearer the real one than the gap without."], "caution": "Some of these results are doubtful; see the notes after them.", "values": {"refractive_index_at_long_wavelengths": 3.19, "electronic_permittivity": 10.2, "refractive_index_at_589_nm": 3.83, "refractive_index_at_589_nm_by_polarisation": {"across c": 4.07, "along c": 3.3}, "birefringence_at_long_wavelengths": 0.327, "birefringence_at_589_nm": 0.773, "abbe_number": null, "onset_of_direct_absorption_at_1_per_μm_eV": 2.15, "onset_above_band_gap_eV": 1.05, "onset_of_direct_absorption_at_10_per_μm_eV": 2.38, "direct_absorption_at_589_nm_per_μm": 0, "efficiency_of_an_ideal_solar_cell_0.5_μm_thick_by_direct_absorption_percent": 8.1}, "measured": ["Measured: electronic permittivity 13.3 (single crystal, in the basal plane, infrared reflectivity fit)."], "structure": {"cell": {"a": 3.893, "c": 12.287}, "sites": [["Bi", "4e", 0, 0, 0.3524], ["O", "4d", 0, 0.5, 0.25], ["Se", "2a", 0, 0, 0]], "relaxed_in": "r²SCAN", "starting_structure": "a calculated one from the Materials Project"}, "ground_state": {"method": "r²SCAN", "program": "dft", "energy_above_hull_meV_per_atom": 0, "magnetic_order": "none"}, "notes_on_the_results": {"notes": ["Every transition is moved up by 0.34 eV, which makes the least direct gap 2.13 eV, as in HSE06. The band gap in HSE06 is 1.10 eV, and without phonons nothing is absorbed between the two.", "The transition across r²SCAN's least direct gap, at Γ, is allowed: its Kane energy 2|p|²/m is 5.8 eV, as a mean over polarisations (8.7 across c and 0.00 along c). That is summed over the 2 transitions within about 0.03 eV of the lowest.", "Some polarisation reaches 1 per μm at 2.14 eV, and at 2.38 eV all of them do, a spread of 0.24 eV. By axis, it is first reached at 2.14 eV across c and 2.38 eV along c.", "Up to 9 eV, the mean ε₂, smoothed, has peaks of 16 at 3.8 eV, 16 at 5.1 eV and 4.8 at 8.6 eV.", "The mean index rises by 0.4847 from 656 to 486 nm, for an Abbe number of 5.9, which doesn't count, since the crystal absorbs at or near those wavelengths.", "Sunlight (AM1.5G) offers 44.3 mA/cm² above the band gap of 1.10 eV, of which a film 500 nm thick on a mirror, with no reflection at its front, absorbs 11.4. With only the radiative loss of a perfect absorber with that gap, a film's efficiency would be 8.1%. That counts only direct absorption. With so indirect a gap a real film also absorbs with a phonon's help, as silicon does, and could be far more efficient.", "Spin–orbit coupling, which is left out, narrows the least direct gap by 0.45 eV, and may move the onsets by as much. The absorption at 589 nm could then be much stronger. A solar cell's efficiency could be far from this one."]}, "run_times": {"this_property": ["HSE06 single point with band energies (5 atoms, 147 k-points, bands at 4 k-points): 20 s on 16 vCPUs (AMD EPYC).", "r²SCAN single point with independent-particle optics, 2 runs (5 atoms, 400 k-points): 10 s (1 k-point for the optics, 9 empty bands) and 1.8 min (19 empty bands) on 4 vCPUs (Intel Xeon).", "Together these used 13 vCPU-minutes."]}}